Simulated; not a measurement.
{"formula": "In", "space_group": "I4/mmm", "property": "the elastic constants, and the bulk, shear and Young's moduli, in a hybrid", "method": {"name": "small strains in a hybrid, starting from the crystal as relaxed in HSEsol", "program": "dft", "run_in": "HSEsol", "as_run": ["The DFT code strained the relaxed crystal in HSEsol. Its stresses are corrected for a coarse k-mesh by runs of r²SCAN. r²SCAN has next to no gap there, so that correction is rough."], "by_quantity": ["elastic constant C₁₁, elastic constant C₁₂, elastic constant C₁₃, elastic constant C₃₃, elastic constant C₄₄, elastic constant C₆₆: HSEsol; from a calculation that gave no moduli"], "in_general": "The crystal is strained slightly along each independent direction, in the hybrid that relaxed it and its own magnetic order. Each cell's atoms are relaxed on a coarse k-mesh, and r²SCAN's change of stress on a fine one corrects for that, except in a magnetic or correlated insulator, or where a strain nearly closes r²SCAN's gap. The moduli are Hill's means at 0 K. The DFT code relaxes the crystal and each strained cell's atoms, and gives the stresses. Our own scripts combine them and fit the constants."}, "caution": "Some of these results are doubtful; see the notes after them.", "structure": {"cell": {"a": 3.259, "c": 4.786}, "sites": [["In", "2a", 0, 0, 0]], "relaxed_in": "HSEsol", "starting_structure": "a measured one from the Crystallography Open Database"}, "values": {"bulk_modulus_in_GPa": null, "shear_modulus_in_GPa": null, "Young's_modulus_in_GPa": null}, "notes_on_the_results": {"notes": ["The DFT code strained the relaxed crystal in HSEsol. Its stresses are corrected for a coarse k-mesh by runs of r²SCAN. r²SCAN has next to no gap there, so that correction is rough.", "Elastic constants in GPa (atoms relaxed under strains of about 2%, x along a and y in the plane of a and b): C₁₁ = 55.7, C₁₂ = 36.0, C₁₃ = 47.8, C₃₃ = 44.8, C₄₄ = 6.5, C₆₆ = 3.2.", "No moduli are given, since by these constants a strain in the proportions ε₁ = ε₂ = −0.5, ε₃ = 1 lowers the energy. That strain keeps the symmetry, and the relaxation was free to follow it, so the energy is nearly flat along it, or this cell lies between two wells. It doesn't show that the structure type is unstable.", "With 2,744 k-points on the coarse mesh in place of 1,728, it isn't clearly stable either."], "on_the_method": {"caveats": ["No moduli are given, since by these constants a strain in the proportions ε₁ = ε₂ = −0.5, ε₃ = 1 lowers the energy. That strain keeps the symmetry, and the relaxation was free to follow it, so the energy is nearly flat along it, or this cell lies between two wells. It doesn't show that the structure type is unstable.", "With 2,744 k-points on the coarse mesh in place of 1,728, it isn't clearly stable either."]}}, "run_times": {"this_calculation": ["r²SCAN relaxation in a fixed cell for the elastic constants (1 atom, 25×25×25 k-mesh, 1 step): 9 s on 4 vCPUs (AMD EPYC).", "r²SCAN relaxation in a fixed cell for the elastic constants, 4 runs (1 atom, 25×25×25 k-mesh, 1 step): 4 to 15 s each on 16 vCPUs (AMD EPYC), summing to 33 s.", "HSEsol relaxation in a fixed cell for the elastic constants, 4 runs (1 atom, 12×12×12 k-mesh, 1 step): 24 to 47 s each on 16 vCPUs, summing to 2.2 min.", "r²SCAN single point for the elastic constants, 12 runs (1 atom): from 2 s (12×12×12 k-mesh) to 18 s (25×25×25 k-mesh) on 4 vCPUs, summing to 80 s.", "HSEsol single point for the elastic constants, 4 runs (1 atom, 14×14×14 k-mesh): 55 s to 2.6 min each on 16 vCPUs, summing to 6.8 min.", "Together these used 2.6 vCPU-hours."]}}